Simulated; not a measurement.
{"series": "NiI2*, on the clean faces of conductors", "what_changes": "the face", "about": "These values are gathered from the members' own records, and the series may have further members that aren't given here. A pair of members is compared in the methods that have both. The methods disagree on it if two put it in opposite orders, each by more than any stated margin, and it's otherwise too close to tell if one is within that margin. Signs are counted likewise. A percentage is null where the mean size is within the margin. Agreement between methods doesn't show that they're right.", "quantities": [{"quantity": "the energy of NiI2(g) → NiI2*, in eV", "methods_and_checks": ["Plane-wave PAW DFT. rev-vdW-DF2 made the structures and vibrations, from starts that learned potentials proposed, and r²SCAN+rVV10, optB88-vdW and RPBE are single points on those structures. optB88-vdW is close kin to rev-vdW-DF2, so their agreement shows little, and RPBE has no dispersion, so it binds large fragments too weakly. A star marks what is adsorbed. Each fragment is alone in its cell on a clean face, where a film that grows is crowded and rough. Energies are electronic, with no zero-point energy unless they say so. Against 9 binding energies of H, O and small molecules on Ru, Rh and Ir, derived from measurements, the mean absolute error was 0.33 eV (29% of the mean size) in rev-vdW-DF2, 0.49 (43%) in r²SCAN+rVV10, 0.33 (29%) in optB88-vdW and 0.29 (25%) in RPBE. In rev-vdW-DF2, all of them were too strong. RPBE's error is mostly that of NH₃ and two alkanes, which it binds too weakly or not at all. In rev-vdW-DF2, 7 differences between them of over 0.2 eV (0.61 on average) were 25% off, and 100% had the right sign. So rev-vdW-DF2 missed our pass mark (0.2 eV and 25%, with differences under 50% off and 85% right in sign). Trends between faces are barely tested. No measured case had a halogen, a precursor or a large ligand, or was on Mo or a compound. In all 26 whole reactions that were checked against tabulated enthalpies (of metal halides, carbonyls and RuO₄), all four methods put the way from the gaseous precursor to the film too far uphill, by a mean 1.6 to 1.9 eV a molecule (47% to 57% of the mean size). Their spread doesn't show this error, and how it's shared among the steps is unknown."], "members": [{"member": "Ni(111)", "rev-vdW-DF2": -4.16, "r²SCAN+rVV10": -4.19, "optB88-vdW": -4.03, "RPBE": -2.5}, {"member": "NiAl(100)", "rev-vdW-DF2": -5.5, "r²SCAN+rVV10": -5.37, "optB88-vdW": -5.47, "RPBE": -4.28}, {"member": "NiAl(110)", "rev-vdW-DF2": -3.59, "r²SCAN+rVV10": -3.41, "optB88-vdW": -3.52, "RPBE": -2.28}, {"member": "NiSi(010)", "rev-vdW-DF2": -4.43, "r²SCAN+rVV10": -4.34, "optB88-vdW": -4.32, "RPBE": -3.0}, {"member": "NiSi(111)", "note": "In DFT 2 of its 5 starts didn't stay whole, and the lowest of those became NiI* + I*, so this minimum may be a high and short-lived one, whose energy is no guide to how strongly the face binds it.", "rev-vdW-DF2": -4.26, "r²SCAN+rVV10": -4.14, "optB88-vdW": -4.19, "RPBE": -2.93}, {"member": "NiSi₂(111)", "rev-vdW-DF2": -3.58, "r²SCAN+rVV10": -3.3, "optB88-vdW": -3.56, "RPBE": -2.4}, {"member": "Ni₂Al₃(10-11)", "rev-vdW-DF2": -5.6, "r²SCAN+rVV10": -5.52, "optB88-vdW": -5.61, "RPBE": -4.52}, {"member": "δ-Ni₂Si(100)", "note": "In DFT 1 of its 2 starts didn't stay whole, and the lowest of those became NiI* + I*, so this minimum may be a high and short-lived one, whose energy is no guide to how strongly the face binds it.", "rev-vdW-DF2": -4.72, "r²SCAN+rVV10": -4.61, "optB88-vdW": -4.52, "RPBE": -3.35}], "agreement": {"margin": 0.05, "all methods but RPBE": {"on_each_member's_sign": {"agree": 8, "disagree": 0}, "on_each_pair's_order": {"agree": 26, "disagree": 0, "too_close_to_tell": 2}}, "all methods": {"on_each_member's_sign": {"agree": 8, "disagree": 0}, "on_each_pair's_order": {"agree": 26, "disagree": 1, "too_close_to_tell": 1}}, "r²SCAN+rVV10 against rev-vdW-DF2": {"on_each_member's_sign": {"agree": 8, "disagree": 0}, "on_each_pair's_order": {"agree": 26, "disagree": 0, "too_close_to_tell": 2}, "mean_difference": 0.12, "mean_absolute_difference_as_percent_of_the_mean_size": 2.8, "mean_absolute_difference_in_changes_between_members_as_percent_of_their_mean_size": 11.0}, "optB88-vdW against rev-vdW-DF2": {"on_each_member's_sign": {"agree": 8, "disagree": 0}, "on_each_pair's_order": {"agree": 27, "disagree": 0, "too_close_to_tell": 1}, "mean_difference": 0.0775, "mean_absolute_difference_as_percent_of_the_mean_size": 1.8, "mean_absolute_difference_in_changes_between_members_as_percent_of_their_mean_size": 8.8}, "RPBE against rev-vdW-DF2": {"on_each_member's_sign": {"agree": 8, "disagree": 0}, "on_each_pair's_order": {"agree": 27, "disagree": 0, "too_close_to_tell": 1}, "mean_difference": 1.32, "mean_absolute_difference_as_percent_of_the_mean_size": 29.5, "mean_absolute_difference_in_changes_between_members_as_percent_of_their_mean_size": 22.6}}}]}